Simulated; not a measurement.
{"formula": "CdSO4·H2O", "space_group": "P2_1/c", "property": "relaxed structure and formation energy", "method": {"name": "r²SCAN", "program": "dft", "known_error": "On oxides and halides in our tests, it missed measured formation enthalpies by 0.07 eV per atom and volumes by 1% on average. Its competing phases and elements may have used any of our builds. Put on one zero, their energies agreed within 0.13 meV per atom in nine of ten, but about one magnetic run in fifty ended in another state."}, "notes": ["A learned potential took the relaxation's first steps, and DFT finished it. No distortion of lower symmetry was looked for, except any that an order of spins or orbitals brings, so the crystal may be unstable against one.", "The hull is built from a list of measured and predicted phases of these elements, in the same method. Most of those were relaxed by a learned potential and then loosely by DFT, which in a few left the potential's cell as it was.", "The formation energy leaves out zero-point energy, which matters with so much hydrogen.", "A label such as H1 counts that element's sites, in the structure's order.", "The formation energy is relative to hcp Cd, H₂ molecules, orthorhombic S₈ and O₂ molecules.", "Our list of phases has no other structure of this formula, so none was compared.", "The gap in r²SCAN is typically 20 to 30% too narrow, by our tests."], "values": {"formation_energy_eV_per_atom": -1.388, "energy_above_hull_meV_per_atom": 0, "cohesive_energy_eV_per_atom": 3.93, "band_gap_eV": 4.39, "gap_is_direct": true, "least_direct_gap_eV": 4.39, "density_g_per_cm3": 3.84, "volume_Å3_per_atom": 10.88, "magnetic_order": "none", "dimensions_of_bonding": 3, "is_polar": false, "nearest_neighbours_Å": {"H–O": 0.99, "S–O": 1.46, "Cd–O": 2.26}, "neighbours": {"Cd": "7 O (6 at 2.26 to 2.41 and 1 at 2.92 Å)", "H1 and H2": "1 O at 0.99 Å, facing 1 O at 1.69 to 1.73 Å (O–H···O 168 to 172°)", "S": "4 O (1 at 1.46, 1 at 1.48 and 2 at 1.49 Å)", "O1, O4 and O5": "1 S at 1.46 to 1.49 Å and 1 Cd at 2.26 to 2.33 Å (S–O–Cd 114 to 140°)", "O2": "1 S at 1.48 Å and 2 Cd at 2.26 and 2.92 Å", "O3": "2 H at 0.99 Å (104° apart) and 2 Cd at 2.33 and 2.41 Å (Cd–O–Cd 119°)"}, "shortest_distances_of_other_pairs_Å": {"Cd–S": 3.19}, "lowest_mixture_of_other_formulas": [{"formula": "CdSO4", "space_group": "Pmn2_1", "share_of_atoms": 0.667, "formation_energy_eV_per_atom": -1.533, "structure_is_from": "the Materials Project"}, {"formula": "H2O", "space_group": "Cmc2_1", "share_of_atoms": 0.333, "formation_energy_eV_per_atom": -1.045, "structure_is_from": "the Materials Project"}], "energy_above_that_mixture_meV_per_atom": -18}, "measured": ["Measured: density 3.79 g/cm³ (293 K).", "Measured: formation enthalpy -294.37 kcal/mol for CdSO4(H2O)1 (298 K).", "Measured: formation enthalpy -294.37 kcal/mol for CdSO4(H2O)1, or -1.4183 eV/atom (298 K)."], "structure": {"cell": {"a": 7.646, "b": 7.438, "c": 8.168, "beta": 122.5}, "sites": [["Cd", "4e", 0.2162, 0.2389, 0.4547], ["H", "4e", 0.2071, 0.5199, 0.6908], ["H", "4e", 0.4267, 0.0696, 0.3003], ["S", "4e", 0.2562, 0.6185, 0.2425], ["O", "4e", 0.1135, 0.7356, 0.6148], ["O", "4e", 0.1328, -0.0001, 0.7885], ["O", "4e", 0.2771, 0.098, 0.235], ["O", "4e", 0.3302, 0.5142, 0.1349], ["O", "4e", 0.4351, 0.6979, 0.4161]], "relaxed_in": "r²SCAN", "before_relaxation": {"source": "a calculated one from the Materials Project", "space_group": "P2_1/c", "cell": {"a": 7.728, "b": 7.53, "c": 8.488, "beta": 121.81}, "sites": [["Cd", "4e", 0.2224, 0.2384, 0.4628], ["H", "4e", 0.2053, 0.5176, 0.6966], ["H", "4e", 0.4234, 0.0726, 0.2991], ["S", "4e", 0.258, 0.6164, 0.2447], ["O", "4e", 0.1128, 0.7404, 0.6225], ["O", "4e", 0.1428, 0.003, 0.7964], ["O", "4e", 0.275, 0.1001, 0.2382], ["O", "4e", 0.3317, 0.5145, 0.1382], ["O", "4e", 0.4344, 0.6992, 0.4068]]}}, "notes_on_the_results": {"notes": ["Through its 7 O, Cd shares an edge with 1 S, and corners with 4 Cd and 3 S. Through its 4 O, S shares an edge with 1 Cd, and corners with 3 Cd.", "The relaxed crystal is itself among the listed phases, one from the Materials Project, and the Materials Project or the COD lists a sample in its space group.", "No moments survive from a start with parallel spins.", "The band gap is direct, at Γ."]}, "run_times": {"relaxation_and_ground_state": ["The learned potential PET-MAD, first guess at the structure, which DFT may not use (36 atoms): 22 s on 4 vCPUs (Intel Xeon).", "r²SCAN single point, 2 runs (36 atoms): 9 s (3×3×3 k-mesh, spin-polarised) and 13 s (5×5×5 k-mesh) on 16 vCPUs (AMD EPYC).", "r²SCAN relaxation (36 atoms, 3×3×3 k-mesh, 5 steps): 13 s on 16 vCPUs (AMD EPYC).", "r²SCAN single point with band energies, 2 runs (36 atoms, 3×3×3 k-mesh): 9 s (bands at 5 k-points) and 18 s (bands at 84 k-points) on 16 vCPUs (AMD EPYC).", "Together these used 18 vCPU-minutes."]}}